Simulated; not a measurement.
{"formula": "KTl2F7", "space_group": "Cmmm", "property": "relaxed structure and formation energy", "method": {"name": "r²SCAN", "program": "our DFT code", "known_error": "On oxides and halides in our tests, it missed measured formation enthalpies by 0.07 eV per atom and volumes by 1% on average. Its competing phases and elements may have used any of our builds. Put on one zero, their energies agreed within 0.13 meV per atom in nine of ten, but about one magnetic run in fifty ended in another state."}, "notes": ["A learned potential took the relaxation's first steps, and DFT finished it. No distortion of lower symmetry was looked for, except any that an order of spins or orbitals brings, so the crystal may be unstable against one.", "The values with spin–orbit coupling rest on a further run, with no atom moved. All the others leave it out. In our tests on six compounds, our DFT code and VASP differed by 0.01 eV per atom on average in the coupling's effect on the formation energy.", "The hull is built from a list of measured and predicted phases of these elements, in the same method. Most of those were relaxed by a learned potential and then loosely by DFT, which in a few left the potential's cell as it was.", "Without spin–orbit coupling, which lowers free atoms of Tl, Pb, Bi and Po, the cohesive energy is too high.", "A label such as F1 counts that element's sites, in the structure's order.", "The formation energy is relative to bcc K, hcp Tl and F₂ molecules.", "The gap of a halide in r²SCAN is typically 25 to 35% too narrow, by our tests."], "values": {"formation_energy_eV_per_atom": -2.242, "energy_above_hull_meV_per_atom": 26, "cohesive_energy_eV_per_atom": 3.36, "band_gap_eV": 2.74, "gap_is_direct": false, "least_direct_gap_eV": 2.75, "density_g_per_cm3": 5.85, "volume_Å3_per_atom": 16.49, "magnetic_order": "none", "formation_energy_with_spin_orbit_eV_per_atom": -2.214, "band_gap_with_spin_orbit_eV": 2.72, "least_direct_gap_with_spin_orbit_eV": 2.76, "dimensions_of_bonding": 3, "is_polar": false, "nearest_neighbours_Å": {"Tl–F": 2.17, "K–F": 2.96}, "neighbours": {"K": "10 F (8 at 2.96 and 2 at 3.10 Å)", "Tl": "7 F (3 at 2.17, 2 at 2.23 and 2 at 2.25 Å) [TlF₇ pentagonal bipyramid]", "F1": "2 Tl at 2.17 Å (180° apart)", "F2": "2 Tl at 2.17 Å (165° apart) and 1 K at 3.10 Å", "F3": "2 Tl at 2.23 and 2.25 Å (109° apart) and 2 K at 2.96 Å"}, "shortest_distances_of_other_pairs_Å": {"Tl–Tl": 3.65}, "lowest_mixture_of_other_formulas": [{"formula": "KTlF4", "space_group": "P3_1", "share_of_atoms": 0.6, "formation_energy_eV_per_atom": -2.416, "structure_is_from": "the Materials Project"}, {"formula": "TlF3", "space_group": "Pnma", "share_of_atoms": 0.4, "formation_energy_eV_per_atom": -2.006, "structure_is_from": "the Materials Project"}], "energy_above_that_mixture_meV_per_atom": 10}, "structure": {"cell": {"a": 6.886, "b": 11.103, "c": 4.312}, "sites": [["K", "2a", 0, 0, 0], ["Tl", "4j", 0, 0.3044, 0.5], ["F", "2c", 0.5, 0, 0.5], ["F", "4i", 0, 0.2791, 0], ["F", "8q", 0.1893, 0.1393, 0.5]], "relaxed_in": "r²SCAN", "before_relaxation": {"source": "a calculated one from the Alexandria database", "space_group": "Cmmm", "cell": {"a": 6.982, "b": 11.33, "c": 4.378}, "sites": [["K", "2a", 0, 0, 0], ["Tl", "4j", 0, 0.3048, 0.5], ["F", "2c", 0.5, 0, 0.5], ["F", "4i", 0, 0.282, 0], ["F", "8q", 0.1892, 0.1396, 0.5]]}}, "notes_on_the_results": {"notes": ["Through its 7 F, Tl shares edges with 2 Tl, and corners with 3 Tl. That count leaves out K.", "The crystal lies 26 meV per atom above another structure of this formula, one built by analogy with a form of KTb₂F₇, in space group C2/m. That structure has a formation energy of −2.268 eV per atom and 13.7 Å³ per atom, and is listed with 40 atoms in its primitive cell. On its own mesh of k-points, that structure's gap is 2.3 eV in r²SCAN.", "The relaxed crystal is itself among the listed phases, one from Alexandria.", "No moments survive from a start with parallel spins.", "The band gap is indirect, from the zone-boundary point k = (0.5, 0.5, 0.5) to Γ. The least direct gap lies at Γ. Here k is in the reciprocal axes of the conventional cell."]}, "run_times": {"relaxation_and_ground_state": ["The learned potential PET-MAD, first guess at the structure, which DFT may not use (10 atoms): 13 s on 4 vCPUs (AMD EPYC).", "Our DFT code, r²SCAN single point, 3 runs (10 atoms): from 7 s (45 k-points) to 14 s (252 k-points) on 4 vCPUs (Intel Xeon), summing to 30 s.", "Our DFT code, r²SCAN relaxation (10 atoms, 60 k-points, 5 steps): 10 s on 4 vCPUs (Intel Xeon).", "Our DFT code, r²SCAN single point with band energies, 2 runs (10 atoms, 60 k-points): 8 s (bands at 26 k-points) and 18 s (bands at 86 k-points) on 4 vCPUs (Intel Xeon).", "Our DFT code, r²SCAN+SOC single point with band energies (10 atoms, 45 k-points, bands at 12 k-points): 19 s on 4 vCPUs (Intel Xeon).", "Together these used 6.5 vCPU-minutes."]}}